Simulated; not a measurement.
{"formula": "Na4SiSe4", "space_group": "Pnma", "property": "relaxed structure and formation energy", "method": {"name": "r²SCAN+rVV10", "program": "dft"}, "notes": ["A learned potential took the relaxation's first steps, and DFT finished it. No distortion of lower symmetry was looked for, except any that an order of spins or orbitals brings, so the crystal may be unstable against one.", "The hull is built from a list of measured and predicted phases of these elements, in the same method. Most of those were relaxed by a learned potential and then loosely by DFT, which in a few left the potential's cell as it was.", "A label such as Na1 counts that element's sites, in the structure's order.", "The formation energy is relative to bcc Na, diamond Si and trigonal Se.", "A real form can lie above another if it is made at high pressure or temperature. DFT can also misrank two forms, as r²SCAN puts rutile above anatase, and hcp Co above bcc.", "The gap in r²SCAN+rVV10 is typically 20 to 30% too narrow, by our tests."], "structure": {"cell": {"a": 14.129, "b": 9.091, "c": 7.121}, "sites": [["Na", "4a", 0, 0, 0], ["Na", "4c", 0.0477, 0.25, 0.5033], ["Na", "8d", 0.2342, 0.5518, 0.6397], ["Si", "4c", 0.3338, 0.25, 0.7251], ["Se", "4c", 0.1793, 0.25, 0.8239], ["Se", "4c", 0.3579, 0.25, 0.4087], ["Se", "8d", 0.0953, 0.5464, 0.3456]], "relaxed_in": "r²SCAN+rVV10", "before_relaxation": {"source": "a measured one from the Crystallography Open Database", "space_group": "Pnma", "cell": {"a": 14.182, "b": 9.208, "c": 7.122}, "sites": [["Na", "4a", 0, 0, 0], ["Na", "4c", 0.0454, 0.25, 0.493], ["Na", "8d", 0.2322, 0.5527, 0.64], ["Si", "4c", 0.3351, 0.25, 0.719], ["Se", "4c", 0.1826, 0.25, 0.8157], ["Se", "4c", 0.359, 0.25, 0.4069], ["Se", "8d", 0.0955, 0.5503, 0.3405]]}}, "values": {"formation_energy_eV_per_atom": -1.121, "energy_above_hull_meV_per_atom": 14, "cohesive_energy_eV_per_atom": 3.36, "band_gap_eV": 2.79, "gap_is_direct": true, "least_direct_gap_eV": 2.79, "density_g_per_cm3": 3.17, "volume_Å3_per_atom": 25.41, "magnetic_order": "none", "dimensions_of_bonding": 3, "is_polar": false, "nearest_neighbours_Å": {"Si–Se": 2.27, "Na–Se": 2.84}, "neighbours": {"Na1": "6 Se (2 at 2.84, 2 at 3.10 and 2 at 3.63 Å) and 2 Si at 3.64 Å [NaSe₆ octahedron, uneven bonds, angles 76 to 104°]", "Na2": "5 Se (3 at 2.94 and 2 at 3.00 Å)", "Na3": "5 Se at 2.87 to 3.14 Å and 1 Si at 3.14 Å [1 more Se at 3.65 Å]", "Si": "4 Se (2 at 2.27, 1 at 2.28 and 1 at 2.29 Å) [SiSe₄ tetrahedron, angles 108 to 116°]", "Se1": "1 Si at 2.29 Å and 7 Na (5 at 2.94 to 3.14 and 2 at 3.63 Å)", "Se2": "1 Si at 2.28 Å and 4 Na (2 at 2.93 and 2 at 3.10 Å)", "Se3": "1 Si at 2.27 Å and 5 Na at 2.84 to 3.00 Å"}, "shortest_distances_of_other_pairs_Å": {"Na–Na": 3.6}, "lowest_mixture_of_other_formulas": [{"formula": "Na6Si2Se7", "space_group": "C2/c", "share_of_atoms": 0.833, "formation_energy_eV_per_atom": -1.082, "structure_is_from": "the Materials Project"}, {"formula": "Na2Se", "space_group": "Fm-3m", "share_of_atoms": 0.167, "formation_energy_eV_per_atom": -1.253, "structure_is_from": "the Materials Project"}], "energy_above_that_mixture_meV_per_atom": -11}, "measured": ["Measured at 294 K: a = 14.182 Å, b = 9.208 Å and c = 7.122 Å (Zeitschrift für Kristallographie - New Crystal Structures 218, 383, 2003; COD 8100497). The relaxed volume is 1.6% smaller. In the measured cell, the relaxed fractional coordinates put every atom within 0.08 Å of its measured place.", "Measured: volume 25.83 Å³/atom (294 K, diffraction)."], "notes_on_the_results": {"notes": ["Through its 6 Se, Na1 shares edges with 8 Na and 2 Si, and corners with 10 Na (Na–Se–Na 95 to 164°) and 2 Si. Through its 5 Se, Na2 shares edges with 6 Na and 1 Si, and corners with 10 Na (Na–Se–Na 95 to 158°) and 3 Si. Through its 5 Se, Na3 shares edges with 6 Na and 2 Si, and corners with 11 Na (Na–Se–Na 96 to 164°) and 1 Si. Through its 4 Se, Si shares edges with 7 Na, and corners with 7 Na.", "The crystal lies 14 meV per atom above another structure of this formula, one built by analogy with a form of Cs₄SiSe₄, in space group P-43n. That structure has a formation energy of −1.135 eV per atom and 24.3 Å³ per atom, and is listed with 72 atoms in its primitive cell. On its own mesh of k-points, that structure's gap is 3.1 eV in r²SCAN+rVV10.", "The relaxed crystal is itself among the listed phases, one from the Materials Project, and the Materials Project or the COD lists a sample in its space group.", "No moments survive from a start with parallel spins.", "The band gap is direct, at Γ."], "on_the_method": {"known_error": "On compounds with a large volume per atom in our tests, it missed measured formation enthalpies by 0.06 eV per atom and volumes by 1.7% on average. Its competing phases and elements may have used any of our builds. Put on one zero, their energies agreed within 0.13 meV per atom in nine of ten, but about one magnetic run in fifty ended in another state."}}, "run_times": {"relaxation_and_ground_state": ["The learned potential PET-MAD, first guess at the structure, which DFT may not use (36 atoms): 13 s on 4 vCPUs (AMD EPYC).", "r²SCAN+rVV10 single point, 2 runs (36 atoms): 17 s (48 k-points) and 18 s (12 k-points, spin-polarised) on 16 vCPUs (AMD EPYC).", "r²SCAN+rVV10 relaxation (36 atoms, 12 k-points, 5 steps): 10 s on 16 vCPUs (AMD EPYC).", "r²SCAN+rVV10 single point with band energies, 2 runs (36 atoms, 12 k-points): 16 s (bands at 11 k-points) and 38 s (bands at 50 k-points) on 16 vCPUs (AMD EPYC).", "Together these used 27 vCPU-minutes."]}}